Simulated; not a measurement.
{"formula": "Ag4TeO5", "space_group": "I4/m", "property": "lattice thermal conductivity", "of": {"temperature_K": 600}, "method": {"name": "the phonons' Boltzmann equation by relaxation times, with three-phonon and isotope scattering, and wave-like tunnelling between branches, on forces from r²SCAN", "program": "The DFT code and phono3py 4.13, with our own scripts for the force constants", "known_error": "In our tests near 300 K, some in PBEsol, crystals that were too anharmonic for this method or had imaginary modes came out at 0.3 to 4 times the measured value."}, "notes": ["The crystal is taken as perfectly ordered, and any mixing of its elements on one kind of site, as in a solid solution, would usually lower the conductivity, and greatly if their masses differ widely.", "An element's sites are numbered in the order in which the structure lists them.", "Wavevectors q are in the reciprocal axes of the conventional cell.", "The values leave out spin–orbit coupling.", "The remaining notes are on the crystal's structure and ground state.", "r²SCAN puts Cu's and Ag's filled d levels too high, so such a compound's gap is typically 0.8 to 1.5 eV too narrow, and can close."], "caution": "Some of these results are doubtful; see the notes after them.", "values": {"conductivity_W_per_m_K": null}, "structure": {"cell": {"a": 8.395, "c": 3.901}, "sites": [["Ag", "8h", 0.142, 0.3822, 0], ["Te", "2a", 0, 0, 0], ["O", "2b", 0, 0, 0.5], ["O", "8h", 0.0848, 0.7866, 0]], "relaxed_in": "r²SCAN", "starting_structure": "a calculated one from the Alexandria database"}, "ground_state": {"method": "r²SCAN", "program": "dft", "energy_above_hull_meV_per_atom": 18, "magnetic_order": "none"}, "notes_on_the_results": {"notes": ["The conductivity isn't settled, since the fitted force constants give imaginary phonons, among them one of 14i cm⁻¹ at q = (4/7, 3/7, 5/13) (in the Brillouin zone of I4/m), with 67% of its kinetic energy on Ag and 28% on O (16% on O1 and 11% on O2), so the crystal may be unstable at 0 K in this method, though the error from the fit or the k-points can be as large in a soft mode.", "With the imaginary modes simply left out, phono3py gives 0.91 W/(m K) at 600 K, as a mean over directions, with principal values from 0.65 to 1.4. That is by relaxation times and tunnelling, and without four-phonon scattering. It may be far off, and counts as no value. In our test in DFT, five real crystals with modes of up to 110i cm⁻¹ came out at 0.3 to 1.9 times their measured conductivities.", "A separate calculation of its harmonic spectrum, by frozen waves, found no imaginary mode at its own wavevectors.", "The remaining notes are on the crystal's structure and ground state.", "Another structure of this formula, one from the Materials Project in space group C2/c, lies 8 meV per atom below the crystal."]}, "run_times": {"this_property": ["Drawing of randomly displaced supercells: 1 s on 4 vCPUs (Intel Xeon).", "r²SCAN single point, 132 runs: from 11 s (30 atoms, 3×3×3 k-mesh) to 74 s (50 atoms, 72 k-points) on 16 vCPUs (AMD EPYC), summing to 61 min.", "phono3py, harmonic phonons, after a fit of force constants to given forces (10 atoms, 1,274 q-points): 40 s on 16 vCPUs (AMD EPYC).", "phono3py, phonon Boltzmann transport by relaxation times with three-phonon scattering, after a fit of force constants to given forces (10 atoms, 1,274 q-points): 4.1 min on 16 vCPUs (AMD EPYC).", "Together these used 18 vCPU-hours."]}}